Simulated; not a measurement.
{"title": "CH₃* + H* → CH₄(g), at two bonded surface atoms (Ga–CH₃ and N–H) on GaN(10-10), strained by +1.5% in its plane", "sort": "recombinative desorption", "process": "epitaxy on GaN from the vapour, or its doping, pretreatment or contamination", "equation": "CH₃* + H* → CH₄(g)", "surface": "GaN(10-10), strained by +1.5% in its plane: the unreconstructed m-plane. It is clean but for the reacting site. The site is two bonded surface atoms (Ga and N), of which the first bears CH₃ and the second H. In the equation, * marks a group on the surface.", "series": [{"series": "recombinative desorption, as the strain changes (reaction: CH₃* + H* → CH₄(g); crystal: GaN; face: (10-10); cover of the other sites: none; at two bonded surface atoms (Ga–CH₃ and N–H))", "what_changes": "the strain", "here": "strained by +1.5% in its plane"}, {"series": "recombinative desorption, as the reaction changes (crystal: GaN; face: (10-10); cover of the other sites: none; site: two bonded surface atoms; strain: strained by +1.5% in its plane)", "what_changes": "the reaction", "here": "CH₃* + H* → CH₄(g), at two bonded surface atoms (Ga–CH₃ and N–H)"}], "method": {"slab": "The slab has 6 atomic layers, and was built, before its strain, at the bulk's r²SCAN+rVV10 lattice constants. Its lowest two layers are held, as is the underside's ending of H. The top's reconstruction and cover were chosen, and weren't tested against others. For this record DFT relaxed all but the 48 held atoms of the slab's 117 (Ga₄₈CH₂₀N₄₈), in a periodic cell of 12.90 by 10.50 Å at 90° (1.35 nm²) that is 22.5 Å high.", "dft": "Plane-wave PAW DFT in our DFT code, with a cutoff of 510 eV (around which the plane waves fade out), a 2×2 mesh of k-points shifted from Γ by 0.5 and 0.5 of a step, Gaussian smearing of 0.02 eV and a dipole correction. Each gas is one molecule in a box, at the same cutoff. Structures were converged on r²SCAN+rVV10's own forces, to 0.03 eV/Å unless a doubt says otherwise, by our optimiser, in which a learned potential only chooses the next point. Each energy is then a single point with a search for lower electronic states, magnetic ones included. The values in HSE06-D3(BJ), rev-vdW-DF2, RPBE and ωB97M-V are such single points on r²SCAN+rVV10's structures, and not those methods' own minima or saddles. RPBE has no dispersion term, so can put a state that dispersion binds, as it does a large adsorbed molecule, far too high.", "search": "Paths were searched with the potential PET-MAD (PET-MAD-S 1.6, learned from r²SCAN without spin), with D3(BJ) added. From 1 choice of reacting atoms it relaxed 96 poses with the bonds half made, tried to climb from 2 of them to saddles, and drove the bonds from 10 other starts, and found 12 paths, repeats included. One of the lowest paths was then tried in DFT. Each saddle has a negative curvature in DFT, and was followed down on both sides. A lower path, or another reaction altogether, may exist.", "zero_point_terms": "They are harmonic, from the vibrations of 11 atoms at and around the reacting bonds, with all the others held. Each is for r²SCAN+rVV10's own states, and needn't suit a method whose value is between others.", "warnings": "The optimiser's points go through the program's interface for dynamics, which can warn of a trajectory's energy whenever the search jumps to an unrelated structure. A real change of electronic state at a given structure shows against its single point, and is then listed as a doubt."}, "known_errors": ["This sort of step missed our check against measurements. Against 6 measured barriers to the desorption of H₂ from Si, Ge and diamond, and of HCl and HBr from Ge, with zero-point terms added and the lowest of our mechanisms for each, r²SCAN+rVV10 was off by 0.33 eV on average (15% of their mean size), and too high in 4. On the same structures the error was 0.34 eV (15%) in HSE06-D3(BJ), 0.43 eV (19%) in rev-vdW-DF2, 0.49 eV (21%) in RPBE. Of 8 differences over 0.3 eV between those cases, r²SCAN+rVV10 had the right sign in 8, and was off by 0.63 eV (39%) on average. Most of the references rest on desorption peaks with an assumed prefactor, and are uncertain by about 15%. The largest misses, on diamond, are each for one mechanism. ", "In 94 random steps of this kind, a second search with two to four times the tries found a path more than 0.1 eV lower, or one with no barrier, in 6, where barriers averaged 1.0 eV. Six slower ones hadn't ended, and neither search can find a mechanism that wasn't among its routes.", "On our structures, mostly of non-metals, VASP's single points repeated 133 of r²SCAN+rVV10's barriers to 0.008 eV on average (1% of their mean size), and 159 reaction energies to 0.012 eV (1%). A finer k-mesh moved such values by under 0.01 eV on average (under 1%), and by 0.17 eV at most.", "Energies are electronic ones, extrapolated to no smearing, with no zero-point, thermal or entropy terms and no spin–orbit coupling. They hold for this slab and coverage, and the slab's size wasn't varied for this case."], "reacting_bonds": {"site_and_mechanism": "the two groups join and leave", "bonds_to_form": ["C114–H113"], "bonds_to_break": ["Ga2–C114", "N6–H113"]}, "outcome": "One saddle was found on the path.", "values": [{"quantity": "barrier", "definition": "The energy of the saddle less that of the surface before the step.", "eV": {"r²SCAN+rVV10": 2.36, "HSE06-D3(BJ)": 2.42, "rev-vdW-DF2": 2.3, "RPBE": 2.33, "ωB97M-V": 2.58}, "agreement": "The slab's 4 methods with dispersion span 0.28 eV, or 12% of r²SCAN+rVV10's value.", "zero_point_term_to_add_eV": {"r²SCAN+rVV10": -0.15}}, {"quantity": "reverse barrier", "definition": "The energy of the saddle less that of the path's end.", "eV": {"r²SCAN+rVV10": 0.99, "HSE06-D3(BJ)": 1.0, "rev-vdW-DF2": 1.03, "RPBE": 1.14, "ωB97M-V": 1.14}, "agreement": "The slab's 4 methods with dispersion span 0.15 eV, or 15% of r²SCAN+rVV10's value.", "zero_point_term_to_add_eV": {"r²SCAN+rVV10": -0.11}}, {"quantity": "reaction energy", "definition": "The energy of the products apart less that of the surface before the step. It's negative where the step releases energy. The surface after is the lowest of 2 relaxed forms.", "eV": {"r²SCAN+rVV10": 1.63, "HSE06-D3(BJ)": 1.71, "rev-vdW-DF2": 1.47, "RPBE": 1.09, "ωB97M-V": 1.71}, "agreement": "The slab's 4 methods with dispersion agree on the sign, and span 0.24 eV, or 15% of r²SCAN+rVV10's value. RPBE, without dispersion, has the same sign as r²SCAN+rVV10.", "zero_point_term_to_add_eV": {"r²SCAN+rVV10": -0.08}}, {"quantity": "reaction energy before anything leaves", "definition": "The energy of the path's end less that of the surface before the step.", "eV": {"r²SCAN+rVV10": 1.37, "HSE06-D3(BJ)": 1.42, "rev-vdW-DF2": 1.28, "RPBE": 1.19, "ωB97M-V": 1.43}, "agreement": "The slab's 4 methods with dispersion agree on the sign, and span 0.15 eV, or 11% of r²SCAN+rVV10's value. RPBE, without dispersion, has the same sign as r²SCAN+rVV10.", "zero_point_term_to_add_eV": {"r²SCAN+rVV10": -0.04}}, {"quantity": "desorption energy of what leaves", "definition": "The energy of the products apart less that of the path's end. It includes the surface's relaxation afterwards, and no barrier to it was searched for.", "eV": {"r²SCAN+rVV10": 0.26, "HSE06-D3(BJ)": 0.29, "rev-vdW-DF2": 0.19, "RPBE": -0.11, "ωB97M-V": 0.28}, "agreement": "The slab's 4 methods with dispersion agree on the sign, and span 0.10 eV, or 38% of r²SCAN+rVV10's value. RPBE, without dispersion, has the opposite sign to r²SCAN+rVV10.", "zero_point_term_to_add_eV": {"r²SCAN+rVV10": -0.04}}], "rate_constants": {"about": "log₁₀ of rates in s⁻¹ over one saddle at one site, by harmonic transition-state theory. Each takes its method's energies, and r²SCAN+rVV10's quantum vibrations of the atoms that the zero-point terms cover, with those under 50 cm⁻¹ raised to that. The spread is that of the methods with dispersion. It isn't the whole error, since tunnelling, other paths, anharmonic motion and the other atoms' entropy are left out. None is given where a barrier is too low for the theory, or from a molecule that the method binds by under 3kT. They haven't been checked against measurements, and aren't rates of growth or etching.", "tables": [{"of": "From the surface before the step over the saddle.", "rates": [{"celsius": 700, "log10_per_second": {"r²SCAN+rVV10": 1.6, "HSE06-D3(BJ)": 1.3, "rev-vdW-DF2": 1.9, "RPBE": 1.8, "ωB97M-V": 0.5}, "spread_in_decades": 1.4}, {"celsius": 900, "log10_per_second": {"r²SCAN+rVV10": 3.6, "HSE06-D3(BJ)": 3.4, "rev-vdW-DF2": 3.9, "RPBE": 3.8, "ωB97M-V": 2.7}, "spread_in_decades": 1.2}, {"celsius": 1100, "log10_per_second": {"r²SCAN+rVV10": 5.1, "HSE06-D3(BJ)": 4.8, "rev-vdW-DF2": 5.3, "RPBE": 5.2, "ωB97M-V": 4.3}, "spread_in_decades": 1.0}]}]}, "states": {"about": "All of these are r²SCAN+rVV10's, unless a key names another method. An atom's number is its place in the cell, and a bonded neighbour is any atom within about 1.3 times the sum of the covalent radii, which at a saddle can be a mere contact. Energies count from the surface before the step, with any arriving gas far away. An imaginary wavenumber is from DFT's curvature along a direction that the optimiser's model gave, so its size is a lower limit. Stiff vibrations are the harmonic ones above 1300 cm⁻¹, of the atoms around the reacting bonds alone. A slab's gap and edges are those of the whole thin slab at its k-points, surface states and underside included, so they aren't the material's own. Those points omit Γ, so they can overstate even the slab's gap, and serve only to compare states. Where a molecule has no bound empty level, its LUMO is a state of its box. The dipole is the whole cell's, and is positive where its positive end is on top.", "in_order": [{"state": "the surface before the step", "is": "a minimum", "energy_eV": 0.0, "lengths_Å": {"C114–H113": 2.97, "Ga2–C114": 1.96, "N6–H113": 1.02}, "stiff_vibrations_per_cm": [1452, 1462, 3015, 3088, 3122, 3436], "bonded_neighbours_Å": {"Ga2": "C114 1.96, N22 1.99, N23 1.99, N6 2.00", "N6": "H113 1.02, Ga26 1.95, Ga27 1.95, Ga2 2.00", "H113": "N6 1.02", "C114": "H115 1.09, H117 1.09, H116 1.09, Ga2 1.96"}, "bader_charges_e": {"Ga2": 1.56, "N6": -1.48, "H113": 0.35, "C114": -0.42}, "gap_eV": {"r²SCAN+rVV10": 2.55, "HSE06-D3(BJ)": 3.37}, "band_edges_from_the_vacuum_eV": {"r²SCAN+rVV10": {"highest_filled": -5.7, "lowest_empty": -3.15}, "HSE06-D3(BJ)": {"highest_filled": -6.12, "lowest_empty": -2.75}}, "dipole_e_Å": 0.24}, {"state": "the path's start", "is": "a minimum", "energy_eV": 0.0, "lengths_Å": {"C114–H113": 2.97, "Ga2–C114": 1.96, "N6–H113": 1.02}}, {"state": "the saddle", "is": "a saddle", "energy_eV": 2.36, "lengths_Å": {"C114–H113": 1.37, "Ga2–C114": 2.2, "N6–H113": 1.45}, "angles_deg": {"Ga2–C114–H113": 55, "N6–H113–C114": 158}, "imaginary_wavenumber_per_cm": 1503, "stiff_vibrations_per_cm": [1450, 1494, 1699, 2950, 3067, 3133], "bonded_neighbours_Å": {"Ga2": "H113 1.80, N22 1.92, N23 1.92, N6 1.92, C114 2.20", "N6": "Ga27 1.90, Ga26 1.90, Ga2 1.92", "H113": "C114 1.37, Ga2 1.80", "C114": "H116 1.09, H115 1.09, H117 1.10, H113 1.37, Ga2 2.20"}, "bader_charges_e": {"Ga2": 1.65, "N6": -1.61, "H113": 0.34, "C114": -0.46}, "gap_eV": {"r²SCAN+rVV10": 2.53, "HSE06-D3(BJ)": 3.35}, "dipole_e_Å": 0.31}, {"state": "the path's end", "is": "a minimum", "energy_eV": 1.37, "lengths_Å": {"C114–H113": 1.09, "Ga2–C114": 2.91, "N6–H113": 2.8}, "stiff_vibrations_per_cm": [1331, 1357, 1559, 1569, 2969, 3070, 3104, 3148], "bonded_neighbours_Å": {"Ga2": "N6 1.82, N22 1.92, N23 1.92", "N6": "Ga2 1.82, Ga27 1.89, Ga26 1.89", "H113": "C114 1.09", "C114": "H116 1.09, H115 1.09, H113 1.09, H117 1.10"}, "bader_charges_e": {"Ga2": 1.58, "N6": -1.6, "H113": -0.01, "C114": -0.06}, "gap_eV": {"r²SCAN+rVV10": 2.52, "HSE06-D3(BJ)": 3.35}, "dipole_e_Å": 0.32}, {"state": "the surface after the step", "is": "a minimum", "bonded_neighbours_Å": {"Ga2": "N6 1.81, N22 1.91, N23 1.91", "N6": "Ga2 1.81, Ga27 1.89, Ga26 1.89"}, "bader_charges_e": {"Ga2": 1.54, "N6": -1.59}, "gap_eV": {"r²SCAN+rVV10": 2.52, "HSE06-D3(BJ)": 3.34}, "band_edges_from_the_vacuum_eV": {"r²SCAN+rVV10": {"highest_filled": -5.82, "lowest_empty": -3.3}, "HSE06-D3(BJ)": {"highest_filled": -6.21, "lowest_empty": -2.87}}, "dipole_e_Å": 0.17}, {"state": "the leaving gas", "is": "a molecule of CH₄", "lengths_Å": {"C114–H113": 1.09}, "bonded_neighbours_Å": {"H113": "C114 1.09", "C114": "H115 1.09, H117 1.09, H116 1.09, H113 1.09"}, "bader_charges_e": {"H113": -0.01, "C114": 0.02}, "homo_lumo_gap_eV": {"r²SCAN+rVV10": 9.74, "HSE06-D3(BJ)": 10.18}}]}, "structures": {"about": "Positions in Å of the reacting groups and the atoms that hold them, with the vacuum along +z. The slab is periodic in its plane, so two bonded atoms may be printed a cell apart. The minima and saddles are r²SCAN+rVV10's.", "the path's start": "Ga2 4.84 2.57 13.98; N6 4.84 4.56 13.79; N22 3.24 1.95 12.96; N23 6.43 1.95 12.96; Ga26 3.19 5.21 12.98; Ga27 6.49 5.21 12.98; H113 4.84 4.86 14.77; C114 4.84 2.10 15.88; H115 5.71 2.52 16.38; H116 3.95 2.50 16.38; H117 4.85 1.02 16.00", "the saddle": "Ga2 4.84 2.66 13.68; N6 4.84 4.58 13.81; N22 3.22 1.92 12.96; N23 6.46 1.93 12.96; Ga26 3.23 5.21 13.03; Ga27 6.44 5.21 13.03; H113 4.83 3.83 15.05; C114 4.83 2.73 15.88; H115 5.71 2.98 16.47; H116 3.92 2.94 16.44; H117 4.86 1.64 15.75", "the path's end": "Ga2 4.84 2.76 13.60; N6 4.84 4.57 13.80; N22 3.23 1.93 12.97; N23 6.45 1.93 12.97; Ga26 3.23 5.21 13.04; Ga27 6.44 5.21 13.04; H113 4.83 2.87 16.02; C114 4.82 1.83 16.35; H115 5.69 1.67 16.98; H116 3.91 1.67 16.93; H117 4.83 1.10 15.54"}, "run_times": ["relaxations with the learned potential PET-MAD and D3(BJ) (117 atoms): 50 s on 8 vCPUs (AMD EPYC).", "search for the step's paths with the learned potential PET-MAD and D3(BJ) (117 atoms): 1,102 s on 16 vCPUs (AMD EPYC).", "r²SCAN+rVV10 relaxation in our DFT code, with the learned potential PET-MAD choosing the steps, 3 runs (112 to 117 atoms): 70 to 195 s each on 16 vCPUs (AMD EPYC, Intel Xeon).", "r²SCAN+rVV10 single point in our DFT code, with a search for lower electronic states, 7 runs (112 to 117 atoms): 98 to 358 s each on 16 vCPUs (AMD EPYC, Intel Xeon).", "r²SCAN+rVV10 search for saddles and their ends in our DFT code, with the learned potential PET-MAD choosing the steps (117 atoms): 1,506 s on 16 vCPUs (Intel Xeon).", "r²SCAN+rVV10 relaxation of a molecule in our DFT code, with the learned potential PET-MAD choosing the steps (5 atoms): 20 s on 8 vCPUs (AMD EPYC).", "r²SCAN+rVV10 single point of a molecule in our DFT code, with a search for lower electronic states (5 atoms): 39 s on 8 vCPUs (Intel Xeon).", "rev-vdW-DF2 single point of a molecule in our DFT code, with a search for lower electronic states (5 atoms): 45 s on 8 vCPUs (Intel Xeon).", "RPBE single point of a molecule in our DFT code, with a search for lower electronic states (5 atoms): 16 s on 8 vCPUs (Intel Xeon).", "HSE06-D3(BJ) single point of a molecule in our DFT code, with a search for lower electronic states (5 atoms): 51 s on 8 vCPUs (Intel Xeon).", "ωB97M-V single point of a molecule in our DFT code, with a search for lower electronic states (5 atoms): 105 s on 8 vCPUs (Intel Xeon).", "rev-vdW-DF2 single point in our DFT code, with a search for lower electronic states (117 atoms): 98 s on 16 vCPUs (AMD EPYC).", "RPBE single point in our DFT code, with a search for lower electronic states (117 atoms): 162 s on 16 vCPUs (AMD EPYC).", "HSE06-D3(BJ) single point in our DFT code, with a search for lower electronic states (117 atoms): 1,084 s on 16 vCPUs (AMD EPYC).", "ωB97M-V single point in our DFT code, with a search for lower electronic states (117 atoms): 3,101 s on 16 vCPUs (AMD EPYC).", "rev-vdW-DF2 single points on 3 structures in our DFT code, with a search for lower electronic states (117 atoms): 1,225 s on 16 vCPUs (Intel Xeon).", "RPBE single points on 3 structures in our DFT code, with a search for lower electronic states (117 atoms): 361 s on 16 vCPUs (Intel Xeon).", "HSE06-D3(BJ) single points on 3 structures in our DFT code, with a search for lower electronic states (117 atoms): 3,222 s on 16 vCPUs (AMD EPYC).", "ωB97M-V single points on 3 structures in our DFT code, with a search for lower electronic states (117 atoms): 11,087 s on 16 vCPUs (Intel Xeon).", "r²SCAN+rVV10 force constants by finite differences in our DFT code, 4 runs (112 to 117 atoms): 533 to 4,572 s each on 16 vCPUs (AMD EPYC, Intel Xeon).", "r²SCAN+rVV10 force constants by finite differences in our DFT code (5 atoms): 207 s on 8 vCPUs (Intel Xeon)."]}